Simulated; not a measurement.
{"formula": "CeOAt", "space_group": "P4/nmm", "property": "magnetic ground state among collinear orders", "method": {"name": "r²SCAN+rVV10", "program": "dft", "known_error": "On compounds of Ce, Yb and the actinides in our tests, it told rightly whether a magnet has a net moment or is an antiferromagnet in 29 of 41, and gave moments to 30 of 43 that have no magnetic order."}, "notes": ["The moments are spins alone, and a site's is that within a sphere whose radius is about 0.4 of its atom's shortest bond.", "The values with spin–orbit coupling rest on a further run, with no atom moved and the spins started along c. All the others leave it out. A small change in Ce's spin doesn't show that the coupling matters little.", "Nearly all the compounds of At from which the hull is built are copies of like elements' compounds, so a missing competing phase is likelier than usual.", "r²SCAN leaves the 4f electron of trivalent Ce at the Fermi level, which can make an insulator a metal. A partly filled 4f shell has several states in r²SCAN, and a calculation can end in one that is up to 0.1 eV per atom above the lowest. Spin–orbit coupling, left out unless a result names it, is strong in At. In our r²SCAN tests it raised four astatides' formation energies by 0.2 eV per At atom, lowered KAtF₄'s by as much, and narrowed the astatides' gaps by up to 0.9 eV.", "Beside the open 4f shell of trivalent Ce, Eu or Yb, the gap in r²SCAN+rVV10 usually opens at the 4f levels, and was 4 to 8 times too narrow in our tests on five oxides.", "The moment on Ce is the spin alone, without the orbital moment, which opposes the spin and is usually larger."], "caution": "Some of these results are doubtful; see the notes after them.", "values": {"magnetic_order": "antiferromagnetic", "kind_of_order_is_decided_in_this_method": false, "net_moment_μB_per_formula_unit": 0.0, "site_moments_μB": {"Ce": [0.93, -0.93]}, "with_spin_orbit": {"sizes_of_spin_moments_μB": {"Ce": 0.92}}, "without_it_on_the_same_k_points": {"sizes_of_spin_moments_μB": {"Ce": 0.93}}, "list_of_orders": [{"order": "the ground state's order (spins opposed in half of the Ce–Ce pairs at 3.73 Å, half at 4.12 Å and half at 7.78 Å)", "energy_meV_per_magnetic_atom": -102}, {"order": "spins opposed in 1/4 of the Ce–Ce pairs at 3.73 Å, half at 4.12 Å and 1/4 at 7.78 Å", "energy_meV_per_magnetic_atom": -93}, {"order": "spins opposed in all of the Ce–Ce pairs at 3.73 Å, none at 4.12 Å and none at 7.78 Å", "energy_meV_per_magnetic_atom": -19.4}, {"order": "parallel spins", "energy_meV_per_magnetic_atom": 0}]}, "structure": {"origin_choice": 2, "cell": {"a": 4.14, "c": 9.46}, "sites": [["Ce", "2c", 0.25, 0.25, 0.1217], ["O", "2a", 0.75, 0.25, 0], ["At", "2c", 0.25, 0.25, 0.6692]], "relaxed_in": "r²SCAN+rVV10", "starting_structure": "a guess, made by putting other elements into another crystal's structure, with its cell estimated from like compounds, by learned potentials and a fit to DFT's volumes"}, "ground_state": {"method": "r²SCAN+rVV10", "program": "dft", "energy_above_hull_meV_per_atom": 0}, "notes_on_the_results": {"notes": ["By their coarse meshes of k-points, the list's energies can be several meV off.", "Two compounds that might be among its lowest competing phases, Ce₂At₅ (structure by analogy, space group P2_1/m, with 14 atoms in its primitive cell) and Ce₁₆O₂₇ (from the Materials Project, space group P1, with 86 atoms in its primitive cell), went uncalculated, so the energy above the hull may be too low.", "The magnetic order is undecided, since the states that were compared may fill their orbitals differently. The values are for the one that ends lowest. Spins are opposed in half of the Ce–Ce pairs at 3.72 Å and in half at 4.14 Å. The spins form alternating (102) layers, 3.1 Å apart.", "This is the lowest state found from eight collinear starts. The list's distances and energies, per Ce, are from rougher runs with fewer k-points, on the structure relaxed from parallel spins. With the two compared states relaxed and with the full k-points, this state lies 106 meV per Ce below parallel spins. The list leaves out further states, from +0.2 up.", "In our runs on such 4f spins, the parallel order and the best opposed one mostly lie within a few meV, so a difference this large probably comes from another filling of the 4f orbitals. So the order is in doubt.", "In its magnetic order, a distortion strains the crystal by up to 0.2% and shifts atoms by up to 0.02 Å, which is averaged out in the structure that is given."]}}